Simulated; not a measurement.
{"formula": "Ca2Ge3O8", "space_group": "C2/m", "property": "point defect", "of": {"defect": "Ge on Ca's site"}, "method": {"name": "r²SCAN supercell at one k-point, searched from several starting structures in PBEsol, corrected for its size, and set against HSE06's band edges", "program": "VASP 6.6.1, with our DFT code for the band edges and the permittivity, and pydefect 0.10.1 for the correction"}, "notes": ["Charges from +2 to 0 were calculated, in a supercell of 78 atoms whose images lie 9.8 Å apart. There, at one mean-value k-point, away from Γ, VASP relaxed twelve defect structures with PBEsol, and then, with r²SCAN, the best at each charge that the defect held. A relaxation stops, often at its first step in the second functional, once it is predicted to gain under 4 meV more in the first or 8 meV in the second, and that gain is counted. One that runs out of steps may have up to 50 meV left. The size correction (after Kumagai and Oba) uses a static permittivity of 8.2 to 12.4 by axis.", "The remaining notes are on the crystal's structure and ground state.", "The gap in r²SCAN is typically 20 to 30% too narrow, by our tests."], "caution": "Some of these results are doubtful; see the notes after them.", "structure": {"cell": {"a": 11.143, "b": 5.88, "c": 4.92, "beta": 110.17}, "sites": [["Ca", "4i", 0.2771, 0, 0.8354], ["Ge", "2a", 0, 0, 0], ["Ge", "4h", 0, 0.2642, 0.5], ["O", "4i", 0.0972, 0, 0.4031], ["O", "4i", 0.3948, 0, 0.5387], ["O", "8j", 0.0983, 0.2205, 0.8899]], "relaxed_in": "r²SCAN", "starting_structure": "a calculated one from the Open Quantum Materials Database"}, "values": {"host_band_gap_eV": 5.06, "stable_charges": [2, 1, 0], "further_charges_may_be_stable": true, "transition_levels": [{"charges": "+2/+1", "above_valence_band_eV": 2.36, "below_conduction_band_eV": 2.7}, {"charges": "+1/0", "above_valence_band_eV": 2.54, "below_conduction_band_eV": 2.52}], "formation_energy_with_fermi_level_at_valence_band_top_eV": {"+2": -3.55, "+1": -1.19, "0": 1.35}, "formation_energy_with_fermi_level_in_mid_gap_eV": 1.34, "growth_for_these_energies": {"favours_the_defect": "most", "chemical_potentials_from_elements_at_0_K_eV": {"Ge": 0.0, "Ca": -4.28}, "in_equilibrium_with": ["the phases into which the crystal would decompose, in its place", "elemental Ge", "solid CaGe₂O₅ from the Materials Project", "solid CaGeO₃ from the Materials Project"]}, "opposite_growth": {"chemical_potentials_from_elements_at_0_K_eV": {"Ge": -3.4, "Ca": -5.98}, "in_equilibrium_with": ["the phases into which the crystal would decompose, in its place", "O₂ gas at 1000 K and 1 bar", "solid CaGe₂O₅ from the Materials Project", "solid CaGeO₃ from the Materials Project"], "adds_to_formation_energy_eV": 1.7}, "unpaired_electrons": {"+2": 0, "+1": 1, "0": 0}, "capture_of_a_carrier": {"charge_before": 0, "captures": "hole", "zero_phonon_line_eV": 2.54, "relaxation_energy_eV": 1.16, "mean_phonon_energy_meV": 61, "huang_rhys_factor": 19.2, "classical_barrier_to_nonradiative_capture_eV": 0.41, "emission_peak_if_radiative_eV": 1.38, "emission_width_at_300_K_eV": 0.69}}, "ground_state": {"method": "r²SCAN", "program": "our DFT code", "energy_above_hull_meV_per_atom": 18, "magnetic_order": "none"}, "notes_on_the_results": {"notes": ["Aligned by the mean electrostatic potential, HSE06's valence-band top lies 0.85 eV below r²SCAN's, and its conduction-band bottom 0.35 eV above r²SCAN's, whose gap is 3.87 eV with the supercell's settings. Unless it is said below, a deep level stays put while those edges move, so its depth changes by that edge's shift.", "At a charge of +2, it has 4 O at 1.81 to 1.90 Å, where Ca had 6 O at 2.27 to 2.47 Å (of which 2 O are now 2.72 to 2.92 Å away), and lies 0.4 Å off the site, and one O atom has moved 0.8 Å towards the defect's site. At a charge of +1, with one unpaired electron and 44% of the atoms' spin on one Ge, it has 3 O at 1.86 Å, where Ca had 6 O at 2.27 to 2.47 Å (of which 3 O are now 2.73 to 2.89 Å away), and lies 0.5 Å off the site. At a charge of 0, it has 3 O at 2.01 to 2.05 Å, where Ca had 6 O at 2.27 to 2.47 Å (of which 3 O are now 2.66 to 2.86 Å away), and lies 0.3 Å off the site.", "These energies put the crystal 18 meV per atom above its competing phases of other formulas, which is within the functional's error, so it is taken as level with them, which narrows the chemical potentials' range or fixes them.", "At a charge of 0 the defect can capture a hole from the valence-band top, which frees 2.54 eV. The atoms then move, by 2.2 amu^½ Å in mass-weighted distance, and give 1.16 eV to phonons, so the emission peaks at 1.38 eV. Of that relaxation, 0.40 eV is the correction for the cell's size, mostly for the ions' polarisation beyond it. The motion and its forces are only those within the cell. By the forces that set off that motion, the phonons' mean energy is 61 meV, and so the Huang–Rhys factor is 19. That makes the band 0.63 eV wide at half its height in the cold, and 0.69 eV at 300 K. The two states' parabolas cross 0.41 eV up, which is the classical barrier to capture without light. Any error in HSE06's gap passes into these energies. Stiff modes rule the phonons' mean energy, so the Huang–Rhys factor is a lower bound. The hole is taken from its band's edge, though by this method it first traps itself in this crystal, by 0.81 eV, which would lower the zero-phonon line by as much. In our tests in GaN, this method's emission peaks were 0.15 to 0.9 eV too low.", "No run was made at a negative charge, since the search stops where PBEsol shows no level of the defect's own for more electrons, so such a state isn't ruled out.", "O₂ is taken as no richer than at 1000 K and 1 bar, and all else is at 0 K. With the Fermi level less than 1.77 eV above the valence-band top its energy is below zero, so it would form until it had pushed the Fermi level back.", "The charge +1 is stable by only 0.09 eV, which is within this method's error, so it may not be stable at all. Only the nearest neighbours are listed, so longer bonds may be left out. HSE06 often makes so wide a gap too narrow, by a few tenths of an eV or, in the widest, by over 2 eV, so levels may lie further from one edge or both than is given, and one just inside the true gap may be missed. The edges' error also passes into the formation energies of charged states, and of those with a shallow or localised carrier."], "on_the_method": {"known_error": "This sort of defect wasn't checked systematically, but donors' levels deeper than 0.1 eV were 0.4 eV from measured ones on average, and anion vacancies' 0.6 eV; formation energies were 0.5 eV off for Schottky and Frenkel pairs, nearly all in halides, and a like calculation of neutral oxygen vacancies was 0.8 eV off."}}, "run_times": {"this_property": ["Our DFT code, r²SCAN single point (13 atoms, 60 k-points): 5 s on 4 vCPUs (Intel Xeon).", "Our DFT code, HSE06 single point with band energies (13 atoms, 32 k-points, bands at 4 k-points): 42 s on 16 vCPUs (AMD EPYC).", "Our DFT code, r²SCAN single point with band energies (13 atoms, 135 k-points, bands at 4 k-points): 11 s on 4 vCPUs (AMD EPYC).", "Our DFT code, r²SCAN DFPT Γ-point phonons, permittivity and Born charges with their ground state (13 atoms, 60 k-points, further k-points of its own for the field's response): 46 s on 4 vCPUs (Intel Xeon 6975P-C).", "pydefect, finite-size charge corrections, 11 runs: 2 to 3 s each on 4 vCPUs (AMD EPYC), summing to 28 s.", "Its runs, timed or not, include those on the perfect crystal, and any on an element, but not those behind its hull of competing phases."]}}